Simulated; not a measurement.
{"material": "amorphous Si₀.₆La₀.₄O₁.₈ on GaN", "family": "amorphous insulators on GaN and silicon carbide", "design": {"channel": "GaN", "host": "Si", "guest": "La", "share": 0.4, "nitrogen": 0}, "what": "one cell of amorphous Si₀.₆La₀.₄O₁.₈", "formula": "La16O72Si24", "method": "Quenched from the melt with the learned potential PET-MAD, which also gave the vibrations, and relaxed with its cell in r²SCAN (our DFT code). The gap with vibrations is from one snapshot, so its difference from the gap at rest is noisy. A gap is at Γ. It passes over one filled level for every 20 anions, and up to as many empty ones that are spread over fewer than ten atoms. The optical permittivity is from r²SCAN in VASP.", "check_against_measurements": {"summary": "Barriers for holes were compared with 18 photoemission values from three groups, mostly of simple oxides on GaN. A change of insulator within one group's values was 0.63 eV off, against 1.03 eV for predicting no change, but among the metal oxides alone it was hardly better than predicting no change. Barriers for electrons failed the same check (1.6 eV off, no better than no change), and oxynitrides, the interface's own dipole and the other properties are unchecked.", "properties": {"barrier for holes": {"bar": "missed, with an error in a change of 0.63 eV, where 0.5 was allowed and predicting no change gives 1.03", "least_change_taken_as_resolved": "0.65 eV"}}, "failed": {"barrier for electrons": "an error in a change of 1.63 eV, against a bar of 0.50 and 1.60 for predicting no change"}}, "known_limit": "Against 12 measured cases on GaN and SiC, ten of this method's conduction edges were within about 0.8 eV, as often high as low. MgO's was about 3 eV too low, and that of an oxide of Al and Ti 1.5 eV too high. So a change in the barrier for electrons between insulators was no better than predicting none.", "caveats": ["By our own rule, a cell is partly crystallised if its cations' strongest Bragg peak is over half a perfect crystal's. Glassy ones have 0.15 to 0.4 of it, and some lie between.", "The hybrid's gaps of these glasses can miss those of real films by about 2 eV either way. Silica's is 9.9 eV against a measured 8.9 (Afanas'ev and Stesmans, 2000), and MgO's barriers on GaN are 2.3 eV for holes and 0.1 for electrons, against a measured 1.2 and 2.8 (Supardan and colleagues, 2019)."], "quench_ps": 13.8, "partly_crystallised": false, "density_g_cm3": 4.149, "optical_permittivity_zz": 3.063, "gap_ev": {"r2scan": 4.859, "hse06": 6.135, "dielectric_dependent_pbe0": 7.612, "dielectric_dependent_pbe0_with_vibrations": 7.229}, "cations": {"La": {"anions_around": 7.312, "median_bond_angstrom": 2.551}, "Si": {"anions_around": 4.0, "median_bond_angstrom": 1.63}}, "largest_force_left_ev_angstrom": 0.026, "structure_from_learned_potential": {"lattice_angstrom": [[11.767, 0.0, 0.0], [0.0, 11.767, 0.0], [0.0, 0.0, 11.767]], "sites_fractional": [["O", 0.6044, 0.5621, 0.3808], ["La", 0.769, 0.8745, 0.505], ["La", 0.3928, 0.9162, 0.9529], ["La", 0.7854, 0.08, 0.7759], ["Si", 0.6844, 0.7859, 0.783], ["O", 0.3998, 0.7841, 0.5456], ["O", 0.8073, 0.2025, 0.6106], ["O", 0.3187, 0.3837, 0.6003], ["Si", 0.0173, 0.1067, 0.9329], ["O", 0.1836, 0.7438, 0.6924], ["O", 0.1078, 0.8635, 0.0464], ["Si", 0.3736, 0.4032, 0.7221], ["La", 0.2935, 0.6146, 0.6037], ["O", 0.5044, 0.7559, 0.3447], ["O", 0.5763, 0.918, 0.0857], ["O", 0.2442, 0.9591, 0.6201], ["O", 0.8589, 0.6238, 0.9747], ["O", 0.2662, 0.7498, 0.2005], ["O", 0.7149, 0.7587, 0.3189], ["La", 0.1472, 0.3242, 0.5143], ["Si", 0.274, 0.8854, 0.2295], ["Si", 0.9753, 0.3095, 0.7985], ["La", 0.9804, 0.9315, 0.1736], ["La", 0.1446, 0.9952, 0.4505], ["O", 0.792, 0.089, 0.1961], ["O", 0.1381, 0.5278, 0.5215], ["Si", 0.7836, 0.1424, 0.0663], ["O", 0.9752, 0.71, 0.264], ["O", 0.4673, 0.3979, 0.0882], ["La", 0.7954, 0.6571, 0.1704], ["O", 0.2498, 0.166, 0.3878], ["Si", 0.9071, 0.6705, 0.855], ["O", 0.8327, 0.0921, 0.4163], ["O", 0.2069, 0.5715, 0.0978], ["O", 0.5335, 0.2023, 0.5507], ["O", 0.3219, 0.6404, 0.4006], ["Si", 0.5345, 0.2447, 0.4195], ["O", 0.1805, 0.9137, 0.8383], ["Si", 0.5635, 0.5556, 0.805], ["O", 0.3753, 0.8514, 0.7629], ["Si", 0.6192, 0.6985, 0.4], ["O", 0.7231, 0.2595, 0.0535], ["Si", 0.8719, 0.1492, 0.297], ["Si", 0.3062, 0.6683, 0.0929], ["O", 0.9998, 0.1689, 0.8102], ["O", 0.6347, 0.345, 0.4234], ["O", 0.0121, 0.7582, 0.8754], ["O", 0.8457, 0.2819, 0.3029], ["Si", 0.697, 0.9051, 0.027], ["Si", 0.8934, 0.1206, 0.541], ["O", 0.9771, 0.9758, 0.9053], ["O", 0.4846, 0.4942, 0.7037], ["O", 0.334, 0.8829, 0.3596], ["O", 0.13, 0.1229, 0.0026], ["O", 0.3343, 0.232, 0.1775], ["Si", 0.4878, 0.1868, 0.8485], ["O", 0.9534, 0.4267, 0.1658], ["O", 0.9114, 0.7119, 0.4873], ["O", 0.9916, 0.4321, 0.393], ["O", 0.8369, 0.3114, 0.804], ["O", 0.0228, 0.1562, 0.5167], ["O", 0.1581, 0.9494, 0.2552], ["O", 0.6496, 0.7228, 0.5286], ["O", 0.4195, 0.3134, 0.3778], ["O", 0.3622, 0.9498, 0.1506], ["O", 0.8854, 0.0051, 0.6175], ["O", 0.2579, 0.3474, 0.0088], ["La", 0.1561, 0.5781, 0.3142], ["Si", 0.0748, 0.8723, 0.9167], ["Si", 0.5133, 0.5251, 0.0588], ["O", 0.4443, 0.205, 0.9807], ["O", 0.6219, 0.1976, 0.8123], ["O", 0.7367, 0.0365, 0.9867], ["O", 0.7997, 0.8497, 0.0979], ["O", 0.5579, 0.1526, 0.3227], ["O", 0.9554, 0.9019, 0.3784], ["La", 0.4712, 0.9672, 0.6188], ["Si", 0.9921, 0.7684, 0.3913], ["Si", 0.697, 0.4668, 0.4147], ["Si", 0.3845, 0.7613, 0.4131], ["O", 0.0192, 0.3644, 0.9205], ["O", 0.2849, 0.4832, 0.79], ["O", 0.6761, 0.4791, 0.8105], ["O", 0.9162, 0.1546, 0.0199], ["O", 0.7901, 0.4868, 0.3105], ["O", 0.5891, 0.6871, 0.7709], ["O", 0.3128, 0.7359, 0.9762], ["O", 0.0314, 0.3598, 0.6851], ["O", 0.4263, 0.2917, 0.78], ["O", 0.6729, 0.8346, 0.9116], ["La", 0.7931, 0.4213, 0.9674], ["La", 0.149, 0.5219, 0.912], ["La", 0.5391, 0.9713, 0.2797], ["Si", 0.3763, 0.2987, 0.0594], ["O", 0.4926, 0.5478, 0.9223], ["O", 0.2103, 0.365, 0.3028], ["O", 0.9666, 0.5667, 0.7886], ["O", 0.4313, 0.615, 0.1249], ["O", 0.5917, 0.9531, 0.4665], ["O", 0.1246, 0.7618, 0.4215], ["La", 0.1067, 0.2773, 0.1235], ["La", 0.9491, 0.5454, 0.5871], ["O", 0.0001, 0.1272, 0.2554], ["O", 0.6719, 0.899, 0.7047], ["La", 0.6616, 0.3326, 0.6536], ["Si", 0.3089, 0.2658, 0.3122], ["Si", 0.9037, 0.4062, 0.2924], ["Si", 0.2437, 0.8629, 0.7207], ["O", 0.4496, 0.0609, 0.8128], ["O", 0.6474, 0.5379, 0.084], ["O", 0.7617, 0.4752, 0.5355], ["O", 0.8123, 0.7314, 0.7716]]}, "structure_after_r2scan": {"lattice_angstrom": [[11.84, -0.302, -0.104], [-0.302, 11.66, 0.195], [-0.104, 0.195, 11.748]], "sites_fractional": [["O", 0.6164, 0.559, 0.3689], ["La", 0.7684, 0.8738, 0.505], ["La", 0.4084, 0.8901, 0.9423], ["La", 0.7696, 0.0743, 0.7804], ["Si", 0.6795, 0.8029, 0.7839], ["O", 0.405, 0.7848, 0.5345], ["O", 0.8074, 0.2047, 0.6178], ["O", 0.3217, 0.3785, 0.6097], ["Si", 0.9915, 0.1125, 0.9347], ["O", 0.1894, 0.7174, 0.7095], ["O", 0.115, 0.872, 0.0404], ["Si", 0.3718, 0.4011, 0.7348], ["La", 0.3091, 0.6082, 0.5993], ["O", 0.5071, 0.7456, 0.3361], ["O", 0.573, 0.8377, 0.0798], ["O", 0.2371, 0.9371, 0.6083], ["O", 0.847, 0.6394, 0.9712], ["O", 0.2648, 0.7408, 0.1857], ["O", 0.7155, 0.7706, 0.3198], ["La", 0.1494, 0.3254, 0.5185], ["Si", 0.2785, 0.8797, 0.2128], ["Si", 0.9759, 0.3305, 0.8022], ["La", 0.9921, 0.951, 0.1639], ["La", 0.1393, 0.9993, 0.4402], ["O", 0.8172, 0.0896, 0.2022], ["O", 0.148, 0.5268, 0.5235], ["Si", 0.7667, 0.1386, 0.0793], ["O", 0.9664, 0.7077, 0.2611], ["O", 0.4786, 0.3849, 0.1026], ["La", 0.7847, 0.6682, 0.1698], ["O", 0.2538, 0.1668, 0.4036], ["Si", 0.8968, 0.6853, 0.8507], ["O", 0.8362, 0.0902, 0.4279], ["O", 0.1965, 0.5483, 0.0958], ["O", 0.5352, 0.1873, 0.5491], ["O", 0.3191, 0.6391, 0.3958], ["Si", 0.5377, 0.2373, 0.4177], ["O", 0.1909, 0.9064, 0.8306], ["Si", 0.5627, 0.557, 0.8143], ["O", 0.3783, 0.8412, 0.7524], ["Si", 0.6213, 0.6955, 0.3958], ["O", 0.7407, 0.2683, 0.0725], ["Si", 0.8904, 0.1466, 0.3104], ["Si", 0.2992, 0.647, 0.0896], ["O", 0.9984, 0.1906, 0.8194], ["O", 0.6414, 0.339, 0.4251], ["O", 0.0138, 0.7638, 0.8707], ["O", 0.8646, 0.2791, 0.3112], ["Si", 0.6862, 0.9002, 0.0344], ["Si", 0.8921, 0.1224, 0.555], ["O", 0.9906, 0.9819, 0.8897], ["O", 0.4814, 0.5011, 0.7108], ["O", 0.3472, 0.8783, 0.3397], ["O", 0.0675, 0.1376, 0.0429], ["O", 0.3347, 0.2239, 0.1878], ["Si", 0.4907, 0.1826, 0.8575], ["O", 0.9589, 0.4378, 0.1646], ["O", 0.9016, 0.7151, 0.4843], ["O", 0.9961, 0.4456, 0.3913], ["O", 0.8384, 0.3327, 0.8027], ["O", 0.0231, 0.1581, 0.5344], ["O", 0.1687, 0.9424, 0.2484], ["O", 0.6447, 0.7137, 0.5269], ["O", 0.4279, 0.3117, 0.3798], ["O", 0.3667, 0.9444, 0.1285], ["O", 0.8756, 0.0045, 0.6327], ["O", 0.28, 0.3269, 0.0009], ["La", 0.1463, 0.5839, 0.3137], ["Si", 0.0816, 0.8806, 0.9103], ["Si", 0.5125, 0.5169, 0.0655], ["O", 0.4586, 0.1921, 0.9929], ["O", 0.6238, 0.2014, 0.8205], ["O", 0.6669, 0.0396, 0.0524], ["O", 0.8039, 0.8636, 0.0901], ["O", 0.5541, 0.1482, 0.3194], ["O", 0.9557, 0.9039, 0.3699], ["La", 0.4715, 0.9726, 0.602], ["Si", 0.9839, 0.7688, 0.3848], ["Si", 0.7049, 0.4639, 0.4087], ["Si", 0.3904, 0.7593, 0.4026], ["O", 0.0222, 0.3914, 0.9204], ["O", 0.2812, 0.4793, 0.7927], ["O", 0.6748, 0.4867, 0.8121], ["O", 0.8571, 0.1118, 0.9765], ["O", 0.7941, 0.4812, 0.303], ["O", 0.5871, 0.6971, 0.7986], ["O", 0.297, 0.7076, 0.9644], ["O", 0.0344, 0.3791, 0.6872], ["O", 0.4286, 0.2909, 0.793], ["O", 0.686, 0.8878, 0.895], ["La", 0.7991, 0.431, 0.9691], ["La", 0.148, 0.5744, 0.8772], ["La", 0.5491, 0.9661, 0.2655], ["Si", 0.389, 0.2817, 0.0675], ["O", 0.4901, 0.5345, 0.9279], ["O", 0.2181, 0.3652, 0.306], ["O", 0.9451, 0.582, 0.7819], ["O", 0.4231, 0.5996, 0.1234], ["O", 0.5909, 0.9475, 0.4524], ["O", 0.1147, 0.7566, 0.4206], ["La", 0.1275, 0.325, 0.1096], ["La", 0.9595, 0.551, 0.582], ["O", 0.0186, 0.1218, 0.2864], ["O", 0.6554, 0.9024, 0.6892], ["La", 0.6687, 0.3385, 0.6576], ["Si", 0.3118, 0.2654, 0.3186], ["Si", 0.9095, 0.4102, 0.2895], ["Si", 0.2452, 0.8486, 0.7169], ["O", 0.4515, 0.056, 0.8171], ["O", 0.6456, 0.5423, 0.0881], ["O", 0.7694, 0.4771, 0.5305], ["O", 0.8065, 0.7577, 0.7721]]}, "run_times": ["r²SCAN and HSE06 on the channel's crystal in our DFT code (4 atoms): 11 s on 16 vCPUs (Intel Xeon).", "melt, quench and vibrations of the glass with PET-MAD, 6 runs (112 atoms): 1,949 to 2,708 s each on 4 vCPUs (AMD EPYC).", "r²SCAN relaxation of the glass in our DFT code, 6 runs (112 atoms): 209 to 543 s each on 16 vCPUs (AMD EPYC).", "levels of the glass in our DFT code, once with HSE06 and twice with dielectric-dependent PBE0, 6 runs (112 atoms): 307 to 638 s each on 16 vCPUs (AMD EPYC).", "melt and quench of the insulator on the channel with PET-MAD, 10 runs (289 atoms): 918 to 1,954 s each on 16 vCPUs (AMD EPYC, Intel Xeon).", "r²SCAN relaxation of the stack in our DFT code, 10 runs (379 atoms): 397 to 1,774 s each on 16 vCPUs (AMD EPYC, Intel Xeon)."]}